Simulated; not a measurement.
{"formula": "CaV3(P2O7)2", "space_group": "P2_1/c", "property": "refractive index and optical absorption", "method": {"name": "r²SCAN+U by independent particles, moved to HSE06's gap, without excitons, local fields, phonons or spin–orbit coupling", "program": "dft", "known_error": "We have no test on magnets, and in our tests on 54 other crystals with direct gaps over 1.2 eV, it missed the refractive index measured below the gap by 3% on average."}, "notes": ["In a magnet one shift for all transitions is crude, and those within an ion's own shell, which colour many such crystals, are missing.", "The onsets share the error of HSE06's gap. In our tests on seven magnetic oxides of Ti or V, HSE06's gap was 0.9 to 2.2 eV wider than the measured one.", "The remaining notes are on the crystal's structure and ground state.", "In our tests on oxides, the gap in r²SCAN with a U missed measured ones by 0.5 eV on average, and was about as often too wide as too narrow.", "r²SCAN+U can choose the wrong magnetic order, or give one to a crystal that really has none."], "structure": {"cell": {"a": 7.47, "b": 7.665, "c": 9.549, "beta": 111.51}, "sites": [["Ca", "2a", 0, 0, 0], ["V", "2b", 0.5, 0, 0], ["V", "4e", 0.3155, 0.1311, 0.4753], ["P", "4e", 0.0956, 0.0662, 0.7045], ["P", "4e", 0.3716, 0.7056, 0.1885], ["O", "4e", 0.1052, 0.5267, 0.802], ["O", "4e", 0.1192, 0.1949, 0.5923], ["O", "4e", 0.1704, 0.6206, 0.1736], ["O", "4e", 0.2226, 0.1149, 0.8686], ["O", "4e", 0.3206, 0.6225, 0.6052], ["O", "4e", 0.4642, 0.5805, 0.1115], ["O", "4e", 0.4824, 0.7164, 0.357]], "relaxed_in": "r²SCAN+U (U = 1 eV on V)", "starting_structure": "a calculated one from the Alexandria database"}, "values": {"refractive_index_at_long_wavelengths": 1.71, "electronic_permittivity": 2.93, "refractive_index_at_589_nm": 1.73, "birefringence_at_long_wavelengths": 0.008, "birefringence_at_589_nm": 0.009, "abbe_number": 58, "onset_of_direct_absorption_at_1_per_μm_eV": 4.69, "onset_above_band_gap_eV": 0.66, "onset_of_direct_absorption_at_10_per_μm_eV": 5.43, "direct_absorption_at_589_nm_per_μm": 0, "efficiency_of_an_ideal_solar_cell_0.5_μm_thick_by_direct_absorption_percent": 0.0}, "ground_state": {"method": "r²SCAN+U", "program": "dft", "energy_above_hull_meV_per_atom": 3, "magnetic_order": "antiferromagnetic"}, "notes_on_the_results": {"notes": ["Every transition is moved up by 0.96 eV, which makes the least direct gap 4.04 eV, as in HSE06. That is also its band gap.", "The transition across r²SCAN+U's least direct gap is forbidden or nearly so: its Kane energy 2|p|²/m is under 0.01 eV. No transition at that point up to 3.0 eV higher has a mean Kane energy of 1 eV.", "Direct absorption that is under 1 per μm, but can still matter in a thick piece, begins at the least direct gap of 4.04 eV.", "The polarisations' onsets lie close together: their spread, from where one reaches 1 per μm to where all do, is 0.08 eV.", "Up to 11 eV, the mean ε₂, smoothed by 0.1 eV, has peaks of 0.53 at 5.5 eV, 0.47 at 6.1 eV and 3.3 at 9.8 eV."]}, "run_times": {"this_property": ["HSE06 single point with band energies (88 atoms, 9 k-points, bands at 1 k-point, spin-polarised): 2.0 min on 32 vCPUs (AMD EPYC).", "r²SCAN+U single point with independent-particle optics (88 atoms, 40 k-points, 20-point k-mesh for the optics, 618 bands, k·p interpolation between the k-points, spin-polarised): 7.4 min on 16 vCPUs (AMD EPYC).", "r²SCAN+U single point with independent-particle optics (88 atoms, 40 k-points, 1 k-point for the optics, 208 empty bands, spin-polarised): 6.5 min on 16 vCPUs (AMD EPYC).", "Together these used 4.8 vCPU-hours."]}}